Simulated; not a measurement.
{"material": "A free film of polar orthorhombic (Pca2₁) HfO2 with (011) faces, 8 layers of cations thick, with its lattice free, bare", "series": ["A free film of polar orthorhombic (Pca2₁) HfO2 with (011) faces, 8 layers of cations thick, bare. What changes is the strain.", "A free film of HfO2 with faces that come from the fluorite cube's {110}, 8 layers of cations thick, with its lattice free, bare. What changes is the phase and its face.", "A free film of a compound in the phase polar orthorhombic (Pca2₁) with (011) faces, 8 layers of cations thick, with its lattice free, bare. What changes is the compound.", "A free film of polar orthorhombic (Pca2₁) HfO2 with (011) faces, 8 layers of cations thick, with its lattice free. What changes is what cancels the polarisation's bound charge."], "method": "Plane-wave PAW DFT in VASP 6.6.1, with static nuclei and a 600 eV cutoff, on a neutral periodic film of Hf16O32 with 14 Å of vacuum and a dipole correction. It was cut from the crystal's r²SCAN+rVV10 structure (indexed on a cell of 5.225, 5.015 and 5.038 Å at 90.0°, 90.0° and 90.0°), with a face of 5.225 × 7.108 Å at 90.0°. Energies are on a 2×1 k-mesh that is shifted off Γ. Levels are on a 2×2 one with Γ, which can miss a band's edge, and so are HSE06's energies, as differences from r²SCAN+rVV10's. One-shot HSE06 is HSE06's energy and levels on r²SCAN+rVV10's orbitals, without self-consistency. There is no vibrational energy, substrate or electrode. It began as the film that was found at that lattice with the help of the learned potential PET-MAD, whose search is in its own record, and r²SCAN+rVV10 then relaxed its atoms and its face's cell, with steps from PET-MAD. Areas are those before that, and its bonds are compared with the crystal's with that strain undone. That ended out of its phase, so it also freed 1 other form from that lattice. This one ended lowest, and came from another start than the first. The energy gained by freeing the lattice counts from the lower of that start and the first. Every atom was free, with no symmetry. The other functionals' values are single points on that structure and on its crystal's. By our own marks, a film keeps its phase if at most a twentieth of its middle layers' bonds break, as few are new, and as vectors they lie within 0.35 Å of the crystal's on average. A bond that moves by over 1.2 Å counts as broken.", "known_errors": ["r²SCAN+rVV10's bare surface energies, as means over Wulff shapes, against 17 measured on oxides, nearly all by calorimetry on powders: 28% off on average (our mark is 25%), and 7 are too large in size; the changes between them are 79% off (mark 50%), and 37 of 49 go the right way. This missed our marks. The measurements disagree too: monoclinic ZrO2 has 3.45 J/m² by its heat of solution (Radha et al., 2009), and 1.93 by that of adsorbing water (Drazin and Castro, 2015).", "r²SCAN+rVV10's shifts of the outer atoms, against 18 from diffraction on TiO2, Al2O3, MgO and ZnO: 64% off on average (our mark is 40%), and 12 are too large in size; 16 of 18 have the right sign. This missed our marks.", "The crystals' ionisation energies in HSE06, one-shot or self-consistent, against 9 from photoemission on oxides and GaN: 7% off on average (our mark is 10%), and 3 are too large in size; the changes between them are 71% off (mark 50%), and 24 of 27 go the right way. This missed our marks.", "A search with twice the effort, from another seed, found a lower form, by over 0.02 J/m², in 0 of 40 bare films that keep their phase. The largest gain was 0.00 J/m², or 0% of their mean surface energy.", "The records give the forms so found, but a film with no such start may have missed as much.", "In PBEsol, Quantum ESPRESSO's energies for each area differ from VASP's by 1.1% on average, in 82 of our bare films.", "On average over the 348 of our bare HfO2 films that had both, one-shot HSE06 differs from self-consistent HSE06 by 0.3% in the energy for each area, +0.05 eV (+0.6%) in the ionisation energy and +0.13 eV (+2.5%) in the gap.", "Another code, our DFT code, with its own PAW files, puts the polar, antipolar and tetragonal crystals' r²SCAN+rVV10 energies over the monoclinic's within 2.1 meV per cation of VASP's, and within 3.5%."], "doubts": ["Some of these results are doubtful; see the notes after them."], "thickness_at_the_crystal's_density_nm": 1.42, "r²SCAN+rVV10_phase": "Of the 81 bonds that its middle has as cut, it has broken 12, and it has made 9 new. As vectors they lie 0.71 Å from the crystal's. The coordination there is 6.6. So it has left its phase, as it was cut. Of the compound's crystals that we calculated, each turned and strained to fit, the nearest to its middle is tetragonal (P4₂/nmc), with the atoms a root-mean-square 0.26 Å off, and the next is cubic P-43m (the rhombohedral R3m phase before any strain), at 0.33 Å. That is no close fit.", "energies": {"about": "The film's energy over that of its crystal, for the area of its two faces, so it's their mean.", "excess_energy_J_per_m2": {"r²SCAN+rVV10": 1.422, "r²SCAN": 1.145, "PBEsol": 1.003, "LDA": 1.216, "one-shot HSE06": 0.97, "HSE06": 0.962, "spread_as_percent_of_the_main_value": 32}, "the_compound's_usual_phase": "monoclinic (P2₁/c)", "the_film's_energy_over_that_phase's_crystal_meV_per_cation": {"r²SCAN+rVV10": 456.8, "r²SCAN": 393.4, "PBEsol": 350.5, "LDA": 401.0, "one-shot HSE06": 353.0, "HSE06": 351.1}, "its_own_crystal's_part_of_that_meV_per_cation": {"r²SCAN+rVV10": 44.8, "r²SCAN": 61.7, "PBEsol": 60.0, "LDA": 48.6, "one-shot HSE06": 71.9, "HSE06": 72.4}}, "r²SCAN+rVV10_stress": {"principal_strains_percent": [2.85, -5.51], "energy_gained_by_freeing_the_lattice_meV_per_cation": 108.6}, "r²SCAN+rVV10_polarisation": {"the_crystal's_bound_charge_by_formal_charges": "0.91 e on each face of the cell (39 μC/cm²), positive on the bottom"}, "levels_eV": {"the_top's_vacuum_over_the_bottom's": {"r²SCAN+rVV10": 0.0, "r²SCAN": 0.0, "PBEsol": 0.0, "LDA": 0.0, "HSE06": 0.0}, "about_the_edges": "Against the vacuum beside each face. The film's own edges are its last filled and first empty levels, wherever in the film they lie.", "the_film's_own_edges": {"r²SCAN+rVV10": {"top": {"ionisation_energy": 6.87, "electron_affinity": 2.17}, "bottom": {"ionisation_energy": 6.87, "electron_affinity": 2.17}, "gap": 4.7}, "one-shot HSE06": {"top": {"ionisation_energy": 7.63, "electron_affinity": 1.72}, "bottom": {"ionisation_energy": 7.63, "electron_affinity": 1.72}, "gap": 5.9}, "HSE06": {"top": {"ionisation_energy": 7.58, "electron_affinity": 1.77}, "bottom": {"ionisation_energy": 7.58, "electron_affinity": 1.77}, "gap": 5.81}}, "a_triplet's_energy_over_this_state_in_r²SCAN+rVV10": "about 5.1. "}, "r²SCAN+rVV10_structure": {"about": "Coordinations are Hoppe's effective ones, with their weighted bond lengths. An anion's charge is Bader's, with its hydrogens'. A face's anions are those down to 1.2 Å under its outer layer of cations.", "space_group_within_0.05_A": "P2_1/m", "its_cut_leaves_two_like_faces": false, "the_crystal": {"coordination": 6.8, "bond_A": 2.131, "bader_charge_e": 2.66, "anions": ["4 O on 3 cations at 2.10 Å, -1.32 e", "4 O on 4 cations at 2.17 Å, -1.34 e"]}, "layers_of_cations_from_the_top": {"coordination": [5.9, 6.7, 6.6, 6.6, 6.6, 6.6, 6.7, 5.9], "bond_A": [2.1, 2.128, 2.114, 2.118, 2.118, 2.114, 2.128, 2.1], "bader_charge_e": [2.61, 2.62, 2.63, 2.64, 2.64, 2.63, 2.62, 2.61]}, "spacings_between_them_A": [1.09, 2.597, 1.212, 2.53, 1.212, 2.596, 1.09], "their_changes_from_the_crystal's_percent": [-38.7, 46.1, -31.8, 42.4, -31.8, 46.1, -38.7], "each_face's_anions_and_any_foreign_ones_inside": {"top": ["4 O on 3 cations at 2.12 Å, -1.31 e"], "bottom": ["4 O on 3 cations at 2.12 Å, -1.31 e"]}, "cell_A": [[5.374, 0.0, 0.0], [0.0, 6.717, 0.0], [0.0, 0.0, 27.3]], "fractional_positions": {"O": "0.9903 0.9684 0.7427; 0.9903 0.4684 0.7427; 0.4566 0.9684 0.7399; 0.4566 0.4684 0.7399; 0.9430 0.2183 0.6738; 0.9430 0.7183 0.6738; 0.4621 0.2184 0.6685; 0.4621 0.7184 0.6685; 0.6791 0.9684 0.6057; 0.6791 0.4684 0.6057; 0.1965 0.4684 0.6018; 0.1965 0.9684 0.6018; 0.1345 0.7184 0.5354; 0.1345 0.2184 0.5354; 0.6525 0.7185 0.5320; 0.6525 0.2185 0.5320; 0.8644 0.4684 0.4680; 0.8644 0.9684 0.4680; 0.3824 0.9684 0.4646; 0.3824 0.4684 0.4646; 0.3205 0.2184 0.3981; 0.3205 0.7184 0.3981; 0.8379 0.2185 0.3943; 0.8379 0.7185 0.3943; 0.0549 0.4684 0.3315; 0.0549 0.9684 0.3315; 0.5741 0.4685 0.3262; 0.5741 0.9685 0.3262; 0.0604 0.7184 0.2601; 0.0604 0.2184 0.2601; 0.5267 0.7184 0.2573; 0.5267 0.2184 0.2573", "Hf": "0.2134 0.7184 0.7258; 0.2134 0.2184 0.7258; 0.7230 0.9684 0.6859; 0.7230 0.4684 0.6859; 0.4077 0.2184 0.5907; 0.4077 0.7184 0.5907; 0.9239 0.4684 0.5463; 0.9239 0.9684 0.5463; 0.5930 0.7184 0.4536; 0.5930 0.2184 0.4536; 0.1093 0.9684 0.4093; 0.1093 0.4684 0.4093; 0.7940 0.2184 0.3141; 0.7940 0.7184 0.3141; 0.3036 0.4684 0.2742; 0.3036 0.9684 0.2742"}}, "notes_on_the_results": {"doubts": ["This film has left the phase that it was cut from, so its values are those of the lowest form that was found, and its energy for each area isn't that phase's surface energy. "]}, "run_times": ["a crystal's r²SCAN+rVV10 relaxation in VASP, with steps from PET-MAD, 6 runs (12 atoms): 264 to 519 s each on 8 vCPUs (AMD EPYC).", "a search of the faces with the learned potential PET-MAD, 2 runs (48 atoms): 299 to 435 s each on 16 vCPUs (AMD EPYC, Intel Xeon).", "a film's r²SCAN+rVV10 relaxation in VASP, with steps from PET-MAD, 9 runs (48 atoms): 520 to 2,194 s each on 16 vCPUs (AMD EPYC, Intel Xeon).", "relaxations with the learned potential PET-MAD (48 atoms): 75 s on 8 vCPUs (AMD EPYC).", "a film's single points in VASP, in r²SCAN+rVV10, r²SCAN, PBEsol and the LDA, with Bader's charges by critic2 (48 atoms): 588 s on 16 vCPUs (AMD EPYC).", "a film's r²SCAN+rVV10 single point in VASP, as a triplet (48 atoms): 1,433 s on 16 vCPUs (AMD EPYC).", "a film's one-shot HSE06 single point in VASP, after one in r²SCAN+rVV10 (48 atoms): 729 s on 16 vCPUs (AMD EPYC).", "a film's HSE06 single point in VASP, after one in r²SCAN+rVV10 (48 atoms): 4,738 s on 32 vCPUs (AMD EPYC).", "a crystal's single points in VASP, in r²SCAN+rVV10, r²SCAN, PBEsol and the LDA, with Bader's charges by critic2, 2 runs (12 atoms): 138 to 257 s each on 8 vCPUs (AMD EPYC, Intel Xeon).", "a crystal's one-shot HSE06 single point in VASP, after one in r²SCAN+rVV10, 3 runs (12 atoms): 124 to 135 s each on 8 vCPUs (AMD EPYC, Intel Xeon).", "a crystal's HSE06 single point in VASP, after one in r²SCAN+rVV10, 3 runs (12 atoms): 583 to 711 s each on 32 vCPUs (AMD EPYC).", "a crystal's r²SCAN+rVV10 relaxation in VASP, with steps from PET-MAD, 3 runs (12 to 24 atoms): 415 to 482 s each on 16 vCPUs (AMD EPYC).", "a crystal's single points in VASP, in r²SCAN+rVV10, r²SCAN, PBEsol and the LDA, with Bader's charges by critic2 (12 atoms): 176 s on 16 vCPUs (AMD EPYC)."]}